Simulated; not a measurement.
{"formula": "WGe2", "space_group": "I4/mmm", "property": "dilute substitutional solute", "of": {"solute": "Sb"}, "method": {"name": "r²SCAN supercell, relaxed in a fixed cell and corrected for its strain", "program": "dft", "known_error": "In pure non-magnetic metals, plain r²SCAN missed 22 measured heats of solution by 0.13 eV on average and up to 0.5, 32 changes of volume by 0.6 Å³ and up to 3.8, with transition metals' the worst, and 18 bindings with a vacancy by 0.07 eV and up to 0.2, and all three heats at saturation were 0.3 to 0.7 eV too high; no compound was checked."}, "notes": ["One atom of Sb took the place of one of Ge or W in a supercell of 48 atoms that repeats every 9.4 Å, and the atoms were relaxed in the fixed cell. Each of two unlike sites was calculated.", "The values leave out spin–orbit coupling.", "The remaining notes are on the crystal's structure and ground state.", "The measured crystal that matches it was made under high pressure, and may be only metastable at normal pressure.", "A real form can lie above another if it is made at high pressure or temperature. DFT can also misrank two forms, as r²SCAN puts rutile above anatase, and hcp Co above bcc."], "caution": "The crystal's structure or ground state is in some doubt; see the notes after the results.", "values": {"replaces": "Ge", "heat_of_solution_from_its_element_eV": 1.23, "chemical_potential_of_the_replaced_atom_for_that_heat_from_its_element_eV": 0.0, "heat_of_solution_at_saturation_eV": 1.23, "change_of_volume_Å3_per_solute_atom": 7.7}, "structure": {"cell": {"a": 3.323, "c": 8.179}, "sites": [["W", "2a", 0, 0, 0], ["Ge", "4e", 0, 0, 0.3377]], "relaxed_in": "r²SCAN", "starting_structure": "a calculated one from the Materials Project"}, "ground_state": {"method": "r²SCAN", "program": "dft", "energy_above_hull_meV_per_atom": 127, "magnetic_order": "none"}, "notes_on_the_results": {"notes": ["Its heat of solution on Ge is 1.23 eV, counted from rhombohedral Sb (space group R-3m). By these energies the host lies above a mixture of other phases, and so can't grow in equilibrium. The conditions that those would set stand in for its growth, with a chemical potential, counted from the element at 0 K, of 0.00 eV for Ge. The heat would be 4.86 eV on W. None of the compounds of Sb that were calculated would form first in that growth, so the heat at saturation is the same. The higher the heat at saturation, the less dissolves. The host lies 127 meV per atom above its competing phases of other formulas, and is taken as level with them for the chemical potentials, which is a convention: setting them by the host and some of those phases could move a heat by many times that much.", "With the Sb on Ge, relaxing moves the nearest atoms: 5 Ge by 0.07 Å outwards; 5 W by 0.03 Å outwards. The Sb ends 0.03 Å off the site, and as nearest neighbours has 5 W at 2.75 Å and 5 Ge at 2.75 to 2.81 Å. By the cell's stress and the host's bulk modulus, each atom of Sb would swell the crystal by 7.7 Å³, or 51% of a mean atom's volume. For the fixed cell's strain, 0.03 eV has been taken off its energy there. This state has no moments, and no run started with one on the solute.", "On W the Sb would change the volume by +17.6 Å³, and has 10 Ge at 2.83 to 2.87 Å and 4 W at 3.32 Å.", "No site between the atoms was calculated. Each cell was relaxed again after the Sb had been pushed 0.3 Å off its place, so that no symmetry could hold it. That gained no more than 0.02 eV. A lower form may still have been missed. Zero-point motion and the entropy of vibrations are left out.", "The remaining notes are on the crystal's structure and ground state.", "Another structure of this formula, one from the Materials Project in space group Pnma, lies 58 meV per atom below the crystal."]}, "run_times": {"this_property": ["Choice of a supercell: 2 s on 16 vCPUs (AMD EPYC).", "r²SCAN single point (3 atoms, 3,200 k-points): 13 s on 4 vCPUs (AMD EPYC).", "r²SCAN single point, 2 runs (3 atoms, 3,200 k-points): 13 s each on 4 vCPUs (Intel Xeon).", "r²SCAN single point, 4 runs (48 atoms): from 26 s to 1.7 min (both of those: 200 k-points) on 16 vCPUs, summing to 3.6 min.", "r²SCAN relaxation in a fixed cell, 6 runs (48 atoms, 3×3×3 k-mesh): from 14 s (6 steps) to 2.9 min (9 steps) on 16 vCPUs, summing to 6.1 min.", "Together these used 2.7 vCPU-hours.", "Its runs, timed or not, include those on the perfect crystal, but not any shared ones behind its elements' energies and its competing phases."]}}